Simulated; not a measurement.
{"formula": "LaSi2P6", "space_group": "Cmc2_1", "property": "spin–orbit splittings at the band edges", "method": {"name": "r²SCAN with spin–orbit coupling", "program": "dft", "known_error": "In our tests on 11 semiconductors with no atom heavier than tellurium, r²SCAN's split-off energies were typically 5% under the measured ones (in Carrier and Wei, arXiv:cond-mat/0403409), while its gaps are usually too narrow, and its spin splittings have had only one test against measurement (Sakano et al., arXiv:1205.3005)."}, "notes": ["The bands, and so the gap, were made self-consistent with spin–orbit coupling, with no atom moved.", "Coordinates of k are in the reciprocal axes of the conventional cell."], "structure": {"cell": {"a": 10.183, "b": 28.373, "c": 10.474}, "sites": [["La", "4a", 0, 0.0413, 0], ["La", "4a", 0, 0.234, 0.4611], ["La", "4a", 0, 0.31, 0.9804], ["La", "4a", 0, 0.4187, 0.575], ["Si", "8b", 0.1608, 0.0807, 0.3981], ["Si", "8b", 0.1707, 0.4336, 0.2164], ["Si", "8b", 0.1712, 0.1785, 0.1899], ["Si", "8b", 0.1772, 0.1649, 0.8569], ["P", "4a", 0, 0.0429, 0.2981], ["P", "4a", 0, 0.0774, 0.7182], ["P", "4a", 0, 0.1554, 0.7239], ["P", "4a", 0, 0.2267, 0.1732], ["P", "4a", 0, 0.3173, 0.6979], ["P", "4a", 0, 0.3455, 0.3666], ["P", "4a", 0, 0.4257, 0.9362], ["P", "4a", 0, 0.4683, 0.113], ["P", "8b", 0.1537, 0.0478, 0.5964], ["P", "8b", 0.1553, 0.3547, 0.223], ["P", "8b", 0.1604, 0.458, 0.8238], ["P", "8b", 0.1653, 0.2669, 0.6898], ["P", "8b", 0.1995, 0.4707, 0.4014], ["P", "8b", 0.2035, 0.156, 0.3953], ["P", "8b", 0.2053, 0.1233, 0.0386], ["P", "8b", 0.2063, 0.2415, 0.8851]], "relaxed_in": "r²SCAN", "starting_structure": "a calculated one from the Materials Project"}, "values": {"r²SCAN_gap_without_the_coupling_eV": 1.09, "r²SCAN_gap_with_the_coupling_eV": 1.08, "valence_top_at": "near k = (0, 0.17, 0)", "conduction_bottom_at": "near k = (0, 0.67, 0)", "valence_spin_splitting_meV": 2, "valence_spin_splitting_coefficient_α_eV_Å": "under 0.05", "conduction_spin_splitting_meV": 15}, "ground_state": {"method": "r²SCAN", "program": "dft", "energy_above_hull_meV_per_atom": 0, "magnetic_order": "none"}, "notes_on_the_results": {"notes": ["Without the coupling, neither edge is a threefold level that lies clear of the other bands, so no split-off energy is given.", "Spins at the valence edge: the band's two branches lie 1.8 meV apart. The edge lies 0.037 Å⁻¹ from Γ, where time reversal makes them meet, and under 1 meV higher than the band there. Near Γ they have no splitting that is linear in k, or one with a coefficient under 0.05 eV Å. The fit gives about 0.025, which is too small to be resolved here.", "Spins at the conduction edge: the band's two branches lie 15 meV apart. The edge lies 0.074 Å⁻¹ from the zone-boundary point k = (0, 1, 0), where time reversal makes them meet, and 13 meV lower than the band there. The mean of the two branches is lower at the edge too, and without the coupling the edge already lies 0.07 Å⁻¹ from that point. So it has been moved by something besides the splitting, and no linear coefficient describes it. Close to that point the band's branches part by 2αk, with α of 0.17 eV Å along [0 1 0] and next to nothing across it, which doesn't count as the edge's.", "The remaining notes are on the crystal's structure and ground state.", "At its size, the gap in r²SCAN is typically 20 to 40% too narrow, by our tests, and can be under half the real one."]}, "run_times": {"this_property": ["r²SCAN+SOC single point with band energies (72 atoms, 15 k-points, with a search for the band edges over many further k-points): 16 min on 16 vCPUs (AMD EPYC)."]}}